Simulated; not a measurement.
{"formula": "LaCO", "space_group": "C2/m", "property": "barrier to an ion's migration", "of": {"ion": "O", "charge": -2, "mechanism": "vacancy", "path": "the easiest"}, "method": {"name": "HSE06 in a supercell, on paths from nudged elastic bands in the learned potential PET-MAD", "program": "The DFT code, with UPET 0.3.1 and ASE 3.30 for the paths", "known_error": "In our tests on 21 barriers of charged defects in insulators, nearly all of them vacancies, HSE06 missed the measured one by 0.16 eV on average and was too low in 17, where r²SCAN missed by 0.13 eV."}, "notes": ["The barrier is the least energy, above the lowest form of one isolated vacancy, at which the hops that were found join into an endless path. The energy to make the vacancy, its binding to other defects, and zero-point motion are left out.", "The supercell has 48 atoms and repeats every 9.7 Å, with the crystal's lattice held. The vacancy is made by removing O²⁻, against a uniform background charge, so no polaron goes with it. The lattice is r²SCAN's, and HSE06's own could give another barrier. The potential has no notion of charge, so its own energies may be those of another charge.", "The potential's own figures and the size corrections come from structures that the learned potential PET-MAD relaxed and DFT didn't. The potential was trained on r²SCAN, and has no notion of charge.", "Each energy has its own size correction, for the strain between the defect and its periodic copies, which the potential finds in a cell of 288 atoms. By a sum over point charges, the charge's interaction with its copies makes the barrier too high by about 0.6 eV divided by the static permittivity, which wasn't calculated.", "HSE06 samples the supercell's whole zone with one special k-point.", "The search follows a limited number of forms and hops, and can miss a lower path.", "Fixed settings of the search for hops, unless a run says otherwise: BFGS relaxes the defect's forms to 0.015 eV/Å or for 150 steps, whichever comes first. Each hop is first relaxed halfway along, in up to 5 of the roomiest ways past the atoms in between. Only hops that may bear on a barrier, and a few more, get a band, by one of those ways. Another way gets one only if its middle lies below that band's top, so a lower way can be missed. A band starts with 5 to 9 images between its ends, and has springs of 1 eV/Å² and the improved tangent. FIRE moves it to 0.3 eV/Å or for 25 steps, and then, with its top image climbing and looser limits for the others, to 0.04 eV/Å or for 80 steps. A band that passes a resting place is split there. A top image that hasn't settled is then moved on its own, by BFGS. A hop is given up if its ends relax to other places, if over 0.12 eV/Å is left on its top image, or if an atom jumps over 2.2 Å between images. In a larger cell BFGS relaxes each form and saddle to 0.01 eV/Å or for 110 steps, with a saddle kept from moving along its unstable mode, or along its band if none is found. It counts as lost there if its fastest atom's distance to one of its 4 nearest neighbours changes by over 0.3 Å. Any band still running 120 minutes into the search is stopped, and so is any relaxation at 180 minutes.", "Fixed settings of the denser bands in PET-MAD: up to 12 hops that still have no saddle, and may decide the easiest path or the barrier that was asked for, get such bands from two starts, and keep the lower. Those have 7 to 35 images between their ends, whatever number the run has set, and springs of 5 eV/Å². FIRE moves them whole for up to 250 steps, and only then do their top images climb, by BFGS. They are given up 220 minutes into the search, and in this potential the search's other two limits on time are 180 minutes longer than usual.", "Fixed settings of DFT's correction of a hop: it takes up to 10 quasi-Newton steps, which start from the potential's force constants and move no atom over 0.2 Å. They end once the next is predicted to change the energy by under 0.02 eV, or 0.06 after the last that is allowed, and that change is added. A saddle whose first forces reach 0.15 eV/Å (rms) is also tested by a step off it, if any step is left. HSE06 takes its own such steps after the semilocal functional's, from that one's geometry and force constants wherever it has settled the cell.", "The remaining notes are on the crystal's structure and ground state.", "The gap in r²SCAN is typically 20 to 30% too narrow, by our tests."], "values": {"barrier_eV": 0.53, "path_crosses_the_crystal": "along b", "hops_calculated_in_DFT": [{"between": "two O sites", "length_Å": 2.93, "saddle_above_the_lowest_form_eV": 0.53}], "neighbours_of_the_moving_ion": {"at_the_limiting_saddle": "2 La at 2.21 Å and 4 O at 3.15 to 3.24 Å", "nearest_other_atom_there": "La at 3.51 Å", "nearest_La_there_had_they_not_moved": "1.92 Å", "nearest_La_when_it_is_on_its_lattice_site": "4 at 2.42 Å"}, "size_correction_in_the_barrier_eV": 0.03, "by_the_learned_potential_alone": {"barrier_eV": 0.51, "energies_along_the_limiting_hop_without_size_correction_eV": [0.0, 0.13, 0.36, 0.49, 0.33, 0.11, 0.01], "limiting_hop_bows_by_Å": 0.0}}, "structure": {"cell": {"a": 7.087, "b": 4.003, "c": 7.351, "beta": 95.47}, "sites": [["La", "4i", 0.184, 0, 0.2077], ["C", "4i", 0.4594, 0, 0.5718], ["O", "4i", 0.1524, 0, 0.8794]], "relaxed_in": "r²SCAN", "starting_structure": "a calculated one from the Materials Project"}, "ground_state": {"method": "r²SCAN", "program": "dft", "energy_above_hull_meV_per_atom": 34, "magnetic_order": "none"}, "notes_on_the_results": {"notes": ["For comparison, r²SCAN by the DFT code puts the limiting saddle 0.54 eV above the same form of the vacancy, with the same correction for the cell's size, where HSE06 has 0.53.", "On the vacancy as r²SCAN had relaxed it, HSE06 found forces of 0.20 eV/Å (rms), and took 1 step, which moved atoms by up to 0.05 Å. On the saddle as r²SCAN had relaxed it, HSE06 found forces of 0.17 eV/Å (rms), and took 1 step, which moved atoms by up to 0.04 Å.", "Of 8 candidate hops, the potential has a finished band for each. With no correction for the cell's size, it has the limiting hop's top at 0.49 eV. The lowest hops that this calculation left to the potential are one of 2.92 Å in the ac plane, with its top at 0.82 eV; one of 4.00 Å along b, at 1.86 eV; one of 4.07 Å along ⟨110⟩, at 1.93 eV.", "HSE06's barrier was sought only for the easiest path. In the semilocal functional, the easiest path takes 0.54 eV, and joining hops into one network in all three directions takes 4.84 eV without a size correction, by a calculation that rests partly on structures which only the potential relaxed. The search tries no hop longer than 6.3 Å, and the 4.84 eV hop is nearly that long, so it may have missed a lower path.", "In the supercell the potential has 0.49 eV for the saddle that limits its own easiest path, and on the same structures, with no atom moved, a second potential, PET-OMat, has 0.57 eV."]}, "run_times": {"this_property": ["HSE06 single point, 6 runs: from 6 s (6 atoms, 36 k-points) to 32 s (47 atoms, 1 k-point, charged cell) on 16 vCPUs (AMD EPYC), summing to 2.6 min.", "r²SCAN single point, 10 runs: from 4 s (6 atoms, 36 k-points) to 18 s (47 atoms, 1 k-point, charged cell) on 4 vCPUs (AMD EPYC), summing to 2.4 min.", "The learned potential PET-MAD, relaxations and nudged elastic bands for a vacancy's hops, then single points of the smaller cell in PET-OMat (47 atoms, at least 8 paths, minima and saddles relaxed again with 287 atoms): 3.6 min on 16 vCPUs (Intel Xeon).", "The learned potential PET-MAD, finite-difference Hessian to precondition DFT's steps, 2 runs (47 atoms): 46 to 52 s each on 4 vCPUs (AMD EPYC).", "Together these used 1.9 vCPU-hours."]}}